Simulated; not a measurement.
{"formula": "Er5Pt4", "space_group": "Pnma", "property": "orbital make-up of the electronic states", "method": {"name": "r²SCAN, with Löwdin's projections of the states", "program": "our DFT code", "known_error": "In our tests on 61 crystals, our DFT code and VASP agreed within 0.05 eV on a centre and 1 point on a share nine times in ten, but another choice of orbitals often changes a share by 10 to 60% of itself, and typically moves a centre by 0.1 eV, or by 0.3 for an early metal's d and 0.7 for a metal's p."}, "notes": ["Our DFT code projects the states on free atoms' orbitals, made orthogonal by Löwdin's method, and our own script averages over energy, so counts and shares are approximate.", "A shell's centre is the mean energy of the middle 80% of its filled states, over all its element's atoms, and its marks are the means around their 10% and 90% points. Its count includes its share of the bonds, so a formally empty shell has one too.", "Energies are from the Fermi level, and states are counted down to −12 eV, or −17 for Er 5d. A shell may have gaps between its marks, so its centre is a mean and needn't be a level. Weight in a distant band can pull a mark far out, and the centre too.", "Densities of states are of both spins, and are converged to about 5%, except beside narrow peaks and in dips. Those at the Fermi level are averaged over about 0.1 eV, so beside a steep edge they take in its tail.", "The rest of the states lies in shells that aren't named, such as most elements' outer s, or in no orbital, as between the atoms. Most metals' empty p shells aren't projected on, so their neighbours' counts and shares take in part of that weight.", "The d shell of Er is wide enough to take in part of the neighbours' states, so its weight in the filled states and at the Fermi level can be too high.", "These states are calculated without spin–orbit coupling, which would split Pt 5d.", "The remaining notes are on the crystal's structure and ground state.", "Er is calculated as trivalent, with its 4f electrons held in the core, so their moment and levels are left out. Its PAW file is pslibrary's, regenerated with an added f projector that was set by agreement with VASP.", "The ground state's values with spin–orbit coupling are our DFT code's without it, plus the changes that VASP finds in r²SCAN, since our DFT code can't add it with our PAW files that hold 4f electrons in the core."], "structure": {"cell": {"a": 7.397, "b": 14.379, "c": 7.48}, "sites": [["Er", "4c", 0.184, 0.25, 0.0106], ["Er", "8d", 0.0002, 0.0928, 0.3196], ["Er", "8d", 0.1548, 0.6224, 0.1661], ["Pt", "4c", 0.049, 0.25, 0.6131], ["Pt", "4c", 0.3191, 0.25, 0.357], ["Pt", "8d", 0.1859, 0.0411, 0.966]], "relaxed_in": "r²SCAN", "starting_structure": "a calculated one from the Materials Project"}, "values": {"filled_shells": {"Er 5d": {"electrons_per_atom": 2.0, "centre_eV": -2.92, "lower_mark_eV": -5.0, "upper_mark_eV": -0.3}, "Pt 5d": {"electrons_per_atom": 9.0, "centre_eV": -3.77, "lower_mark_eV": -4.8, "upper_mark_eV": -2.7}}, "states_at_the_fermi_level_per_eV_per_atom": 0.62, "mean_states_per_eV_per_atom_in_ranges_from_the_fermi_level": {"−1.5 to 0 eV": 0.39, "−0.3 to 0 eV": 0.56, "0 to 0.3 eV": 0.71, "0 to 1.5 eV": 0.9}, "shares_at_the_fermi_level_percent": {"Er 5d": 65, "Pt 5d": 9, "the rest": 25}, "states_at_the_fermi_level_per_eV_per_atom_of_its_element": {"Er 5d": 0.73, "Pt 5d": 0.13}}, "ground_state": {"method": "r²SCAN", "program": "our DFT code", "energy_above_hull_meV_per_atom": 3, "magnetic_order_without_4f_moments": "none"}, "notes_on_the_results": {"notes": ["Within 1.5 eV of the Fermi level the density of states, per eV and atom and averaged over about 0.1 eV, is highest (1.09) at +0.80 eV. Within 1.5 eV of the Fermi level it is lowest (0.22) at −1.40 eV."]}, "run_times": {"this_property": ["Our DFT code, r²SCAN single point with density of states (36 atoms, 75 k-points, 405-point k-mesh for the density of states): 6.6 min on 16 vCPUs (Intel Xeon)."]}}